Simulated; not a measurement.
{"film": "CoAl", "face": "CoAl(110)", "precursor": "CoCp(CO)2", "co_reactants": ["Al(CH3)2Cl", "H2"], "abbreviations": {"CpH": "cyclopentadiene, C5H6", "Cp": "cyclopentadienyl, C5H5"}, "about": "A calculated cycle of thermal atomic layer deposition (ALD), in growth on one face of the film itself, so it says nothing of nucleation on another material. Its values are calculated, and use a measurement only where they say so. The precursor and the process may never have been tried, and volatility wasn't calculated. * marks an adsorbed species, (g) a gas and (s) a solid. Formulas show which atoms are joined, and no multiple bonds.", "caveat": "In rev-vdW-DF2's tests of this slab with Cl, CO and an adatom, a finer k-mesh than the energies' moved an energy of adsorption by up to 0.02 eV (0.8%), a wider cell (where the site was the same) by 0.006 eV (0.3%), and more held layers by 0.04 eV (1.9%), where the percentages are of those energies' mean size. The clean slab has no moment in rev-vdW-DF2, but r²SCAN+rVV10 has a magnetic state that is 41 meV an atom lower, which isn't used.", "series": ["Thermal ALD on CoAl(110) with Al(CH3)2Cl and then H2, in which the metal's precursor changes", "Thermal ALD on CoAl(110) from CoCp(CO)2, in which the co-reactant changes", "Thermal ALD from CoCp(CO)2 and Al(CH3)2Cl and then H2, in which the film or its face changes"], "conditions": "CoCp(CO)2 at 10 Pa for 2 s, then Al(CH3)2Cl at 100 Pa for 10 s, then H2 at 100 Pa for 10 s, each followed by 5 s in vacuum. Single Al(CH3)2Cl units are in equilibrium with larger molecules, which are taken to land as such units with no barrier.", "method": {"slab": "The slab was cut from the crystal at rev-vdW-DF2's lattice (a = 2.839 Å), and is 6.2 Å thick, with its lowest 50% of atoms held and Al and Co outermost. It's the face that NiAl and RhAl have lowest in rev-vdW-DF2, and its surface energy is 5% above that of CoAl's own lowest, (210), at the middle of the film's range of chemical potentials.", "dft": "Plane-wave PAW DFT in our DFT code. Each adsorbed fragment and each step was calculated alone on a slab about 11 to 14 Å wide. Learned potentials proposed poses and paths, and rev-vdW-DF2 gave the structures and the adsorbates' harmonic vibrations. r²SCAN+rVV10, optB88-vdW and RPBE are single points on those. optB88-vdW is close kin to rev-vdW-DF2, so their agreement shows little. RPBE has no dispersion, and can leave a molecule unbound on those structures, which acts as a false barrier to its landing, so its kinetics means little for bulky precursors. r²SCAN+rVV10 would make this slab a magnet, so for states with a moment it ran without spin, and rev-vdW-DF2's change with spin was added. ", "network": "The steps were listed by rule: the loss of each ligand, the scissions of small fragments, chosen transfers of H and of ligands, and the ways to volatile products. A step outside that list may be faster. A metal complex or silane that any of our cycles doses is taken only in the pose in which it lands, even where a step makes it on the face. Some have a form that is lower by 0.2 to about 2 eV, so such a step can be far too slow. A larger ligand breaks down only by the one or two routes that a rough search with the learned potential PET-MAD found easiest, and takes H in one order. That choice matters: for one Ru precursor, adding other cycles' carbon fragments cut the growth 7 to 600 times, and the precursor's own deposition thousands of times. The co-reactant by itself runs on all this cycle's steps, which depend on the precursor's ligands, so its own deposit, and whether growth counts as self-limited, can differ greatly between cycles on one face.", "rates": "Harmonic transition-state theory, on the adsorbates' own modes less a saddle's lowest, with those under 50 cm⁻¹ raised to that, and ideal gases with their full entropy. There's no tunnelling, and equivalent paths count once. Diffusion and a molecule's landing in its adsorbed state are assumed to have no barrier. An atom joins or leaves a solid, with no barrier, as a bare adatom. On a flat face a lone one usually lies well above the solid, so the last ligand may leave more easily at a real step or island. A metal atom can also do so with one of the face's O, as at a kink, and in a further run with one halogen. Either can give etching, which may or may not be real. Where DFT's layers of a compound film's own elements, or of Al or Zn, gather into islands, atoms also pass straight between those and the solids, which can speed etching as well as growth, though a step's values are a lone adatom's. Other atoms first have to leave theirs.", "simulation": "Our own mean-field rate equations, with 15 sites a nm² and nothing fitted to measurements, ran from the clean face for up to 100 cycles. Residues can go on building up for thousands, so even a growth that isn't marked as still changing may later fall, or stop. By-products never return, one with a metal, Si or B but no C or H leaves no faster than its vapour pressure in that functional allows (where it isn't also a reactant, and the calculated solids and 100 Pa of O2 can make it up; RPBE's is often many powers of ten above the others', and can give false etching), and the face keeps its structure. In a cycle, residues stay on top and block the face, and a solid that their chemical potentials favour is only noted. The precursor was also run by itself, on the steps that all its cycles on this face share, and once more with its metal's carbides, nitrides, oxides and phosphides free to grow and one atomic layer of the film within reach. Any carbon of its own can also become graphite, with no barrier, in a third such run, and in no other. In those three its own O, and its N except on a nitride, are crowded as its other fragments are. No other solid has a surface of its own, so the model can miss the growth of an oxide that ends a real window. The cycles ended sooner only where they repeated exactly, or were very slow to integrate. Any others are marked as still changing if their deposit varied by over 5% plus 0.005 atoms a nm² in the last 30, unless they swing. A swing's mean can depend on the time steps. The metal and each calculated compound of the film's two elements can grow, with no barrier to nucleation or to mixing, though a bare metal atom reaches a compound only through its pure solid, and one atomic layer of the earlier film can react in each cycle, or in the whole of a reactant's run by itself. Many windows rest on that depth. Bare foreign adatoms that are under 1e-20 a site name no solid, unless the face also holds islands of them, or bare carbon chains.", "crowding": "A fragment's binding weakens as in DFT's layers of it, or of one with the same two or more atoms other than H, and steeply beyond the densest, which a small cell can make too sharp for a large ligand. Any other, and NH3, is raised by the layer's spreading pressure times its van der Waals footprint, and if it's volatile by at most its binding. Any attraction in DFT's layers is left out, unless single atoms gather into islands. A gas with a calculated vapour pressure counts as volatile above 1e-4 Pa, a sharp switch that can itself start or stop the growth. Only this cycle's own layers lend their curves, so another cycle on this face may crowd the same fragment differently. A molecule that may lie on top of the layer takes almost no room, so one that evaporates slowly can pile up past a layer. A metal complex's saddle is raised as its reactants are, and any other by the mean of its two sides. There are no hydrogen bonds between unlike species, so NH3 and H2O are hindered too much. In 5678 of our rev-vdW-DF2 calculations of a fragment or a saddle in a layer of another, made after this rule was chosen, the mean rise was 0.52 eV, and 0.80 eV by this rule, whose mean error was 0.50 eV (77% of the rises' mean size). 40% of those layers were of O, CO, Cl or F, and 75% on pure metals. A full layer can jam, since a step's products need their whole size in it, which can give a false lack of growth. Growth can be very sensitive to those sizes: making one residue 7% smaller cut one cycle's a hundredfold, and giving fragments that differ only in H their own sizes, in place of one, moved some onsets by over 200 K, in several functionals alike. The model also assumes that H crowds only H, that bare metal atoms crowd only each other, that a co-reactant's own O, N, halogen, Si, B, Al or Zn species crowd only each other (but for O beside a halide or oxide precursor), and that all the rest crowd each other. In DFT's layers those groups do crowd each other. The assumption stands in for a real layer's defects and for reactions on top of it, so the groups' amounts can add up to more than a real face holds. One further run has a single group. Where a layer was calculated in two cells, and its lone fragment binds more strongly in the wider one than in the narrower, that gain counts as part of the crowding here, also for the fragments that take its curve, and so isn't in the printed steps."}, "checks_against_measurements": ["This model missed our pass mark against published processes (70% of each outcome right, and temperatures within 50 K, better than guessing their median and 75% in order). So did an earlier version, whose cases guided its changes. It ran at its own doses, on flat faces, and is fitted to no case, but wasn't built blind to any. Growth counted, self-limited or not, at any temperature that the paper tried, unless one foreign solid stayed favoured. The figures are rev-vdW-DF2's. Its new cases are too few for a pass. Of 6 processes that grew the metal, it grew it in 3, but all of those are just old cases with one more dose. In 6 that grew an oxide or a nitride, it grew no metal, but nothing else either. For 7 precursors, its temperatures of decomposition were a mean 219 K from the published ones (42% of the absolute temperature; +162 K with its sign), or 120 K (23%; +40 K) if their carbon can become graphite, against 85 K for guessing their median. Many of the published ones are only upper bounds, and one is disputed. On the old cases, which are no test of the changes, it grew the metal in 19 of the 24 that did (RPBE in 4, and rev-vdW-DF2 in 2 if every adsorbate crowds every other), and wrongly in 3 of the 11 that didn't. It was off by 78 K (16%; +58 K) in 18 lowest reported temperatures of growth, against 47 K for guessing, and by 267 K (50%; +255 K) in 8 of decomposition, or 126 K (24%; +37 K) with graphite, against 86 K. Temperatures outside 50 to 650 °C count as those ends, and without graphite 9 of the 15 precursors didn't decompose below 650 °C. Most of the processes that grew the metal burn the ligands of Ru, Rh or Ir, and none confirms the model's growth from a chloride, or of a silicide or an aluminide.", "Against the tabulated enthalpies of 26 whole reactions of 12 precursors (halides, carbonyls and RuO₄), for each molecule of precursor, the mean absolute error was 1.57 eV (47% of the mean size) in rev-vdW-DF2, 1.59 (47%) in r²SCAN+rVV10, 1.94 (57%) in optB88-vdW and 1.76 (52%) in RPBE. Every one was too far uphill in every method, so the methods' spread doesn't show this error. VASP repeated three of them in all but RPBE, and was a further 0.05 to 0.36 eV uphill (2% to 13% of the error). In rev-vdW-DF2, 93 differences between them of over 0.3 eV (5.1 on average) were 15% off, and 95% had the right sign. So rev-vdW-DF2 missed our pass mark (0.5 eV and 15%). For 3 that burn two precursors' ligands, the mean absolute error was 5.53 eV (8.9% of the mean size) in rev-vdW-DF2, 4.46 (7.1%) in r²SCAN+rVV10, 5.67 (9.1%) in optB88-vdW and 4.88 (7.8%) in RPBE. So rev-vdW-DF2 missed our pass mark (the same).", "Against 15 barriers of small molecules on Ru, Rh, Ir and NiAl, derived from measurements (three are those of functionals that match molecular beams, one of them RPBE), the mean absolute error was 0.41 eV (46% of the mean size) in rev-vdW-DF2, 0.50 (55%) in r²SCAN+rVV10, 0.35 (39%) in optB88-vdW and 0.16 (18%) in RPBE. On average rev-vdW-DF2 put the 7 from the gas 0.56 eV (77%) too low, the 5 splittings on the surface 0.29 eV (31%) too low and the 3 recombinations 0.28 eV (22%) too high. In rev-vdW-DF2, 29 differences between them of over 0.2 eV (0.87 on average) were 58% off, and 86% had the right sign. So rev-vdW-DF2 missed our pass mark (0.2 eV and 25%, with differences under 50% off and 85% right in sign). RPBE met it. Trends between faces are barely tested. No measured case had a halogen, a precursor or a large ligand, or was on Mo or a silicide.", "Against 9 binding energies of H, O and small molecules on Ru, Rh and Ir, derived from measurements, the mean absolute error was 0.33 eV (29% of the mean size) in rev-vdW-DF2, 0.49 (43%) in r²SCAN+rVV10, 0.33 (29%) in optB88-vdW and 0.29 (25%) in RPBE. In rev-vdW-DF2, all of them were too strong. RPBE's error is mostly that of NH₃ and two alkanes, which it binds too weakly or not at all. In rev-vdW-DF2, 7 differences between them of over 0.2 eV (0.61 on average) were 25% off, and 100% had the right sign. So rev-vdW-DF2 missed our pass mark (0.2 eV and 25%, with differences under 50% off and 85% right in sign). Trends between faces are barely tested. No measured case had a halogen, a precursor or a large ligand, or was on Mo or a compound."], "this_network": {"fragments": 94, "steps": {"with a saddle": 126, "with no saddle on their lowest proposed path": 9, "with an estimated top": 2, "dropped, since a fragment of theirs falls apart by itself": 1}, "layers": 17}, "how_steps_are_given": "Each functional's list is the reaction energy and the barrier (electronic, in eV), and log10 of the rate constant per second at 200, 300 and 400 °C. All are for the bare face, and count from reactants that lie apart, so crowding changes them. A rate is the constant times each reactant's coverage, and a landing's is for one site at its dose's pressure. The bonds and the prefactor are rev-vdW-DF2's, and the prefactor goes with the electronic barrier at 300 °C. The lists of fastest steps rank only scissions, chosen transfers and desorption, and not additions or most other reverse steps, which may be faster.", "cycle": {"simulation": "rev-vdW-DF2's at 375 °C", "outcome": "self-limited growth, with solid C favoured", "its mean cycle's balance for each Co atom, to two figures, without traces but with side reactions, which an endless supply of gas can make huge": "CoCp(CO)2(g) + 2.1 Al(CH3)2Cl(g) + 3 H2(g) → 0.011 Co2Al5(s) + 0.97 CoAl(s) + 0.77 Al(CH3)Cl2(g) + 0.16 AlCl3(g) + 0.076 AlCl(g) + 0.81 CH3CHCH2(g) + 1.4 C2H4(g) + 0.066 C2H2(g) + 2 CO(g) + CH3(g) + 1.7 CH4(g)", "route": "One closed route along that cycle's net flows, for one unit of CoAl. Others run beside it, so its net reaction needn't be the balance.", "net": {"reaction": "CoCp(CO)2(g) + 2 Al(CH3)2Cl(g) + 3 H2(g) → CoAl(s) + Al(CH3)Cl2(g) + CH3CHCH2(g) + C2H4(g) + 2 CO(g) + 2 CH3(g) + CH4(g)", "electronic energy, and free energy at 200, 300 and 400 °C with each gas at 1 bar, in eV": {"rev-vdW-DF2": [2.82, 1.52, 1.2, 0.91], "r²SCAN+rVV10": [2.33, 1.02, 0.71, 0.41], "optB88-vdW": [2.78, 1.47, 1.16, 0.86], "RPBE": [2.15, 0.84, 0.53, 0.23]}, "agreement": "The functionals agree on the sign at 300 °C, where they differ by up to 0.67 eV, or 74% of its mean size.", "by_other_methods": {"about": "Enthalpy at 298 K, partly from measurement. The gases and the solid's free atoms are in each method, in Gaussians, with rev-vdW-DF2's vibrations. The atoms condense by their elements' measured enthalpies of sublimation (CRC Handbook, 2000), and a compound forms from its elements in rev-vdW-DF2. It has no spin–orbit coupling, whose lowering of a heavy atom would put deposition further downhill. No rate or simulation uses it. Against the tabulated enthalpies of 12 reductions of gaseous halides and oxides by H₂, the mean absolute error was 0.46 eV (20% of the mean size) in ωB97M-V, 0.55 (23%) in ωB97M(2) and 0.35 (15%) in CCSD(T). So ωB97M-V missed our pass mark (0.5 eV and 15%). On the 26 reactions by which the slabs' methods were checked, the mean absolute error was 0.72 eV (21% of the mean size) in ωB97M-V, 0.85 (25%) in ωB97M(2) and 0.32 (9.4%) in CCSD(T). On the 3 that burn ligands, the mean absolute error was 1.68 eV (2.7% of the mean size) in ωB97M-V, 1.68 (2.7%) in ωB97M(2) and 0.32 (2.1%) in CCSD(T) (on the 1 that gave a value). No scored case had Rh or Ir. The double hybrid ωB97M(2) can break down on Ni and Co complexes: it gives 4.0 eV for Ni(CO)4 → Ni + 4 CO, over twice CCSD(T)'s 1.9. No scored case had Co.", "enthalpy_at_25_°C_eV": {"ωB97M-V": 1.14, "ωB97M(2)": 4.21}}}, "doses": [{"dose": "CoCp(CO)2", "sum": "CoCp(CO)2(g) + Al* → CoAl(s) + CCHCHCC* + 2 CO(g) + 3/2 H2(g)", "steps": [{"step": "CoCp(CO)2(g) → CoCp(CO)2*", "rev-vdW-DF2": [-2.89, 0.0, 3.8, 3.7, 3.7], "r²SCAN+rVV10": [-3.22, 0.0, 3.8, 3.7, 3.7], "optB88-vdW": [-2.83, 0.0, 3.8, 3.7, 3.7], "RPBE": [-1.26, 0.0, 3.8, 3.7, 3.7]}, {"step": "CoCp(CO)2* → CoCp(CO)* + CO*", "rev-vdW-DF2": [-0.75, 0.03, 11.9, 11.9, 12.0], "r²SCAN+rVV10": [-0.96, 0.0, 12.3, 12.2, 12.2], "optB88-vdW": [-0.72, 0.02, 12.0, 12.0, 12.1], "RPBE": [-0.81, 0.04, 11.8, 11.9, 11.9], "bonds_at_the_saddle": "Co–C 2.32 Å", "log10_prefactor": 12.2}, {"step": "CoCp(CO)* → Co(Cp)* + CO*", "rev-vdW-DF2": [-0.31, 11.0, 11.5, 11.8], "r²SCAN+rVV10": [-0.21, 0.28, 10.3, 10.9, 11.3], "optB88-vdW": [-0.36, 0.17, 11.5, 11.8, 12.1], "RPBE": [-0.76, 0.0, 13.0, 13.1, 13.1], "bonds_at_the_saddle": "Co–C 2.48 Å", "log10_prefactor": 13.4}, {"step": "Co(Cp)* → Co(cyclo[CCHCHCHCH])* + H*", "rev-vdW-DF2": [0.32, 1.04, 2.7, 4.3, 5.5], "r²SCAN+rVV10": [0.18, 1.01, 3.0, 4.6, 5.7], "optB88-vdW": [0.46, 1.2, 0.9, 2.9, 4.3], "RPBE": [0.63, 1.37, -0.8, 1.5, 3.0], "bonds_at_the_saddle": "C–H 1.55 Å", "log10_prefactor": 13.5}, {"step": "Co(cyclo[CCHCHCHCH])* → Co* + cyclo[CCHCHCHCH]*", "rev-vdW-DF2": [0.59, 0.78, 5.4, 6.8, 7.7], "r²SCAN+rVV10": [1.8, 3.8, 5.2], "optB88-vdW": [0.52, 0.71, 6.2, 7.4, 8.3], "RPBE": [0.69, 0.83, 4.8, 6.3, 7.4], "bonds_at_the_saddle": "Co–C 2.81 Å", "log10_prefactor": 13.6}, {"step": "cyclo[CCHCHCHCH]* → cyclo[CCCHCHCH]* + H*", "rev-vdW-DF2": [-0.44, 0.43, 9.9, 10.5, 10.9], "r²SCAN+rVV10": [-0.65, 0.28, 11.4, 11.8, 12.0], "optB88-vdW": [-0.42, 0.46, 9.5, 10.2, 10.7], "RPBE": [-0.54, 0.31, 11.1, 11.5, 11.8], "bonds_at_the_saddle": "C–H 1.50 Å", "log10_prefactor": 14.3}, {"step": "cyclo[CCCHCHCH]* → CCHCHCHC*", "rev-vdW-DF2": [-1.17, 0.49, 8.0, 8.8, 9.5], "r²SCAN+rVV10": [-1.2, 0.56, 7.2, 8.2, 8.9], "optB88-vdW": [0.48, 8.1, 8.9, 9.5], "RPBE": [-1.21, 0.55, 7.4, 8.3, 9.0], "bonds_at_the_saddle": "C–C 2.10 Å", "log10_prefactor": 13.2}, {"step": "CCHCHCHC* → CCHCHCC* + H*", "rev-vdW-DF2": [0.36, 1.83, -4.7, -1.6, 0.6], "r²SCAN+rVV10": [0.25, 1.78, -4.2, -1.1, 1.0], "optB88-vdW": [0.44, 1.93, -5.7, -2.4, -0.1], "RPBE": [0.56, 2.08, -7.3, -3.7, -1.2], "bonds_at_the_saddle": "C–H 1.55 Å", "log10_prefactor": 14.5}, {"step": "CO* → CO(g)", "times": "2", "rev-vdW-DF2": [2.3, 2.3, -7.9, -3.8, -0.9], "r²SCAN+rVV10": [2.53, 2.53, -10.3, -5.8, -2.6], "optB88-vdW": [2.23, 2.23, -7.1, -3.2, -0.4], "RPBE": [1.9, 1.9, -3.6, -0.3, 2.1], "log10_prefactor": 16.4}, {"step": "2 H* → H2*, with no saddle by assumption", "times": "3/2", "note": "Many starts of H2* fell apart as they relaxed on the learned potential PET-MAD, so the simulation lets it split and rejoin with no saddle, beside any path that has one. DFT didn't test that.", "reaction_energy_eV": {"rev-vdW-DF2": 1.43, "r²SCAN+rVV10": 1.67, "optB88-vdW": 1.3, "RPBE": 1.2}}, {"step": "H2* → H2(g)", "times": "3/2", "rev-vdW-DF2": [0.04, 0.04, 11.6, 11.5, 11.4], "r²SCAN+rVV10": [0.04, 0.04, 11.7, 11.6, 11.5], "optB88-vdW": [0.05, 0.05, 11.5, 11.4, 11.3], "RPBE": [0.0, 0.0, 12.1, 11.9, 11.8], "log10_prefactor": 11.9}, {"step": "Co* → Co(s)", "note": "r²SCAN+rVV10's energy is left out, since the adatom's borrowed change with spin wouldn't cancel against the solid's own. That functional's simulation still uses it.", "reaction_energy_eV": {"rev-vdW-DF2": -0.96, "optB88-vdW": -0.91, "RPBE": -0.7}}, {"step": "Co(s) + Al* → CoAl(s)", "reaction_energy_eV": {"rev-vdW-DF2": -0.65, "r²SCAN+rVV10": -0.53, "optB88-vdW": -0.62, "RPBE": -0.77}}]}, {"dose": "Al(CH3)2Cl", "sum": "2 Al(CH3)2Cl(g) → Al(CH3)Cl2(g) + Al(CH3)* + 2 CH3(g)", "steps": [{"step": "Al(CH3)2Cl(g) → Al(CH3)2Cl*", "times": "2", "rev-vdW-DF2": [-1.55, 0.0, 4.7, 4.9, 4.8], "r²SCAN+rVV10": [-1.72, 0.0, 4.0, 4.8, 4.8], "optB88-vdW": [-1.54, 0.0, 4.5, 4.9, 4.8], "RPBE": [-0.54, 0.0, 4.9, 4.9, 4.4]}, {"step": "Al(CH3)2Cl* → Al(CH3)2* + Cl*, with no saddle by assumption", "times": "2", "note": "Many starts of Al(CH3)2Cl* fell apart as they relaxed on the learned potential PET-MAD, so the simulation lets it split and rejoin with no saddle, beside any path that has one. DFT didn't test that.", "reaction_energy_eV": {"rev-vdW-DF2": -0.2, "r²SCAN+rVV10": -0.26, "optB88-vdW": -0.14, "RPBE": -0.19}}, {"step": "Al(CH3)2* → Al(CH3)* + CH3*", "times": "2", "note": "Its lowest proposed path had no saddle. Any further barrier is the height of a pose on that path over the lowest one.", "rev-vdW-DF2": [-0.71, 0.0, 13.0, 12.8, 12.6], "r²SCAN+rVV10": [-0.95, 0.0, 13.0, 13.1, 13.1], "optB88-vdW": [-0.56, 0.0, 12.2, 12.0, 11.9], "RPBE": [-0.51, 0.0, 11.5, 11.5, 11.5], "log10_prefactor": 12.8}, {"step": "Al(CH3)* + Cl* → Al(CH3)Cl*", "rev-vdW-DF2": [0.3, 0.39, 8.3, 9.0, 9.6], "r²SCAN+rVV10": [0.36, 0.46, 7.6, 8.5, 9.1], "optB88-vdW": [0.24, 0.36, 8.7, 9.3, 9.8], "RPBE": [0.2, 0.35, 8.7, 9.4, 9.9], "bonds_at_the_saddle": "Al–Cl 2.60 Å", "log10_prefactor": 12.5}, {"step": "Al(CH3)Cl* + Cl* → Al(CH3)Cl2*", "rev-vdW-DF2": [0.42, 0.42, 7.6, 8.4, 9.0], "r²SCAN+rVV10": [0.65, 0.65, 5.5, 6.7, 7.5], "optB88-vdW": [0.31, 0.34, 8.6, 9.2, 9.6], "RPBE": [0.3, 0.33, 8.6, 9.2, 9.7], "bonds_at_the_saddle": "Al–Cl 2.34 Å", "log10_prefactor": 12.2}, {"step": "Al(CH3)Cl2* → Al(CH3)Cl2(g)", "rev-vdW-DF2": [1.76, 1.76, -1.1, 2.0, 4.1], "r²SCAN+rVV10": [1.9, 1.9, -2.5, 0.8, 3.1], "optB88-vdW": [1.77, 1.77, -1.2, 1.9, 4.1], "RPBE": [0.77, 0.77, 9.4, 10.7, 11.5], "log10_prefactor": 17.5}, {"step": "CH3* → CH3(g)", "times": "2", "rev-vdW-DF2": [2.3, 2.3, -7.2, -3.0, -0.2], "r²SCAN+rVV10": [2.32, 2.32, -7.3, -3.2, -0.3], "optB88-vdW": [2.18, 2.18, -5.8, -1.9, 0.8], "RPBE": [1.69, 1.69, -0.7, 2.3, 4.4], "log10_prefactor": 17.2}]}, {"dose": "H2", "sum": "Al(CH3)* + CCHCHCC* + 9/2 H2(g) → Al* + CH3CHCH2(g) + C2H4(g) + CH4(g)", "steps": [{"step": "CCHCHCC* → CHCC* + CHC*", "rev-vdW-DF2": [1.02, 1.66, -4.3, -1.4, 0.7], "r²SCAN+rVV10": [0.87, 1.53, -3.0, -0.3, 1.7], "optB88-vdW": [1.03, 1.71, -5.0, -1.9, 0.3], "RPBE": [1.35, 1.89, -6.9, -3.5, -1.1], "bonds_at_the_saddle": "C–C 2.17 Å", "log10_prefactor": 13.2}, {"step": "H2(g) → H2*", "times": "9/2", "rev-vdW-DF2": [-0.04, 0.0, 5.8, 5.7, 5.7], "r²SCAN+rVV10": [-0.04, 0.0, 5.8, 5.7, 5.7], "optB88-vdW": [-0.05, 0.0, 5.8, 5.7, 5.7], "RPBE": [0.0, 0.0, 5.8, 5.7, 5.7]}, {"step": "Al(CH3)* → Al* + CH3*", "rev-vdW-DF2": [0.53, 1.29, -1.5, 0.8, 2.4], "r²SCAN+rVV10": [0.5, 1.38, -2.5, 0.0, 1.7], "optB88-vdW": [0.64, 1.37, -2.4, 0.1, 1.8], "RPBE": [0.96, 1.66, -5.5, -2.5, -0.4], "bonds_at_the_saddle": "Al–C 2.38 Å", "log10_prefactor": 12.1}, {"step": "H2* → 2 H*, with no saddle by assumption", "times": "9/2", "note": "Many starts of H2* fell apart as they relaxed on the learned potential PET-MAD, so the simulation lets it split and rejoin with no saddle, beside any path that has one. DFT didn't test that.", "reaction_energy_eV": {"rev-vdW-DF2": -1.43, "r²SCAN+rVV10": -1.67, "optB88-vdW": -1.3, "RPBE": -1.2}}, {"step": "CHCC* + H* → CH2CC*", "rev-vdW-DF2": [-0.03, 0.8, 4.1, 5.7, 6.7], "r²SCAN+rVV10": [0.09, 0.86, 3.5, 5.1, 6.3], "optB88-vdW": [-0.1, 0.85, 3.6, 5.2, 6.3], "RPBE": [-0.39, 0.74, 4.8, 6.2, 7.2], "bonds_at_the_saddle": "C–H 1.62 Å", "log10_prefactor": 12.7}, {"step": "CH2CC* + H* → CH3CC*", "rev-vdW-DF2": [-0.12, 0.87, 3.2, 4.8, 5.9], "r²SCAN+rVV10": [-0.1, 0.9, 2.9, 4.5, 5.7], "optB88-vdW": [-0.16, 0.89, 3.1, 4.7, 5.8], "RPBE": [-0.19, 0.97, 2.2, 4.0, 5.2], "bonds_at_the_saddle": "C–H 1.59 Å", "log10_prefactor": 12.5}, {"step": "CH3CC* + H* → CH3CCH*", "rev-vdW-DF2": [-0.12, 0.87, 3.9, 5.5, 6.7], "r²SCAN+rVV10": [-0.15, 0.93, 3.2, 5.0, 6.2], "optB88-vdW": [-0.15, 0.88, 3.7, 5.4, 6.5], "RPBE": [-0.07, 0.88, 3.8, 5.5, 6.6], "bonds_at_the_saddle": "C–H 1.55 Å", "log10_prefactor": 13.2}, {"step": "CH3CCH* + H* → CH3CHCH*", "rev-vdW-DF2": [0.77, 1.32, -1.3, 1.2, 2.9], "r²SCAN+rVV10": [0.97, 1.51, -3.3, -0.5, 1.5], "optB88-vdW": [0.71, 1.29, -1.0, 1.5, 3.2], "RPBE": [0.61, 1.29, -1.0, 1.4, 3.1], "bonds_at_the_saddle": "C–H 1.51 Å", "log10_prefactor": 12.8}, {"step": "CH3CHCH* + H* → CH3CHCH2*", "rev-vdW-DF2": [0.23, 0.5, 7.5, 8.5, 9.1], "r²SCAN+rVV10": [0.25, 0.52, 7.3, 8.3, 9.0], "optB88-vdW": [0.21, 0.52, 7.3, 8.3, 9.0], "RPBE": [0.21, 0.52, 7.3, 8.3, 9.1], "bonds_at_the_saddle": "C–H 1.68 Å", "log10_prefactor": 12.9}, {"step": "CH3CHCH2* → CH3CHCH2(g)", "rev-vdW-DF2": [1.39, 1.39, 3.3, 5.8, 7.6], "r²SCAN+rVV10": [1.67, 1.67, 0.3, 3.4, 5.5], "optB88-vdW": [1.25, 1.25, 4.8, 7.0, 8.6], "RPBE": [0.44, 0.44, 13.0, 13.1, 13.1], "log10_prefactor": 18.0}, {"step": "CHC* + H* → CH2C*", "rev-vdW-DF2": [0.02, 0.92, 3.8, 5.5, 6.7], "r²SCAN+rVV10": [0.06, 0.96, 3.3, 5.1, 6.4], "optB88-vdW": [0.0, 0.95, 3.4, 5.2, 6.5], "RPBE": [-0.16, 0.81, 4.9, 6.4, 7.5], "bonds_at_the_saddle": "C–H 1.48 Å", "log10_prefactor": 13.6}, {"step": "CH2C* + H* → CH2CH*", "rev-vdW-DF2": [0.51, 0.88, 3.4, 5.1, 6.2], "r²SCAN+rVV10": [0.62, 1.01, 2.1, 4.0, 5.3], "optB88-vdW": [0.47, 0.86, 3.6, 5.2, 6.4], "RPBE": [0.46, 0.91, 3.1, 4.8, 6.0], "bonds_at_the_saddle": "C–H 1.58 Å", "log10_prefactor": 12.8}, {"step": "CH2CH* + H* → C2H4*", "rev-vdW-DF2": [0.2, 0.5, 7.4, 8.4, 9.1], "r²SCAN+rVV10": [0.52, 7.3, 8.3, 9.0], "optB88-vdW": [0.18, 0.52, 7.3, 8.3, 9.0], "RPBE": [0.16, 0.51, 7.4, 8.3, 9.0], "bonds_at_the_saddle": "C–H 1.70 Å", "log10_prefactor": 12.8}, {"step": "C2H4* → C2H4(g)", "rev-vdW-DF2": [1.4, 1.4, 2.4, 5.0, 6.7], "r²SCAN+rVV10": [1.69, 1.69, -0.7, 2.4, 4.5], "optB88-vdW": [1.25, 1.25, 4.0, 6.3, 7.8], "RPBE": [0.61, 0.61, 10.8, 11.9, 12.6], "log10_prefactor": 17.2}, {"step": "CH3* + H* → CH4*", "rev-vdW-DF2": [0.46, 1.06, 2.0, 4.1, 5.6], "r²SCAN+rVV10": [0.7, 1.21, 0.3, 2.7, 4.4], "optB88-vdW": [0.29, 1.0, 2.6, 4.6, 6.0], "RPBE": [-0.03, 0.9, 3.7, 5.5, 6.7], "bonds_at_the_saddle": "C–H 1.51 Å", "log10_prefactor": 13.4}, {"step": "CH4* → CH4(g)", "rev-vdW-DF2": [0.12, 0.12, 11.6, 11.6, 11.6], "r²SCAN+rVV10": [0.13, 0.13, 11.5, 11.5, 11.5], "optB88-vdW": [0.15, 0.15, 11.2, 11.3, 11.3], "RPBE": [-0.05, 0.0, 13.0, 13.1, 12.8], "log10_prefactor": 12.6}]}]}, "competing_reactions": {"fastest_steps_of_each_reactant_and_ligand": {"CoCp(CO)2*": [{"step": "CoCp(CO)2* → Co(cyclo[CCHCHCHCH])(CO)2* + H*", "rev-vdW-DF2": [-0.42, 0.25, 12.1, 12.2, 12.3], "r²SCAN+rVV10": [-0.61, 0.08, 13.0, 13.1, 13.1], "optB88-vdW": [-0.24, 0.45, 10.0, 10.4, 10.8], "RPBE": [-0.07, 0.6, 8.3, 9.1, 9.6], "bonds_at_the_saddle": "C–H 1.53 Å", "log10_prefactor": 14.4}, {"step": "CoCp(CO)2* → CoCp(CO)* + CO*", "values": "as above"}, {"step": "CoCp(CO)2* → Co(CO)2* + (Cp)*", "note": "Its top is the highest of several saddles. In DFT further bonds parted beyond its top.", "rev-vdW-DF2": [0.04, 0.75, 5.2, 6.5, 7.4], "r²SCAN+rVV10": [0.0, 0.72, 5.6, 6.8, 7.6], "optB88-vdW": [0.19, 0.85, 4.2, 5.7, 6.7], "RPBE": [0.23, 2.8, 4.5, 5.7], "bonds_at_the_saddle": "Co–C 4.26 Å", "log10_prefactor": 13.1}, {"step": "CoCp(CO)2* → CoCp(CO)2(g)", "rev-vdW-DF2": [2.89, 2.89, -11.8, -6.5, -2.9], "r²SCAN+rVV10": [3.22, 3.22, -15.3, -9.4, -5.3], "optB88-vdW": [2.83, 2.83, -11.1, -6.0, -2.4], "RPBE": [1.26, 1.26, 5.6, 7.8, 9.3], "log10_prefactor": 18.9}], "Al(CH3)2Cl*": [{"step": "Al(CH3)2Cl* → Al(CH3)2* + Cl*", "note": "Its lowest proposed path had no saddle. Any further barrier is the height of a pose on that path over the lowest one.", "rev-vdW-DF2": [-0.2, 0.0, 13.0, 13.1, 13.1], "r²SCAN+rVV10": [-0.26, 0.0, 13.0, 13.1, 13.1], "optB88-vdW": [-0.14, 0.0, 13.0, 13.1, 13.1], "RPBE": [-0.19, 0.0, 13.0, 13.1, 13.1], "log10_prefactor": 13.1}, {"step": "Al(CH3)2Cl* → Al(CH3)Cl* + CH3*", "rev-vdW-DF2": [-0.6, 9.9, 10.2, 10.5], "r²SCAN+rVV10": [-0.85, 0.09, 11.2, 11.3, 11.4], "optB88-vdW": [-0.47, 0.26, 9.4, 9.8, 10.1], "RPBE": [-0.5, 0.33, 8.6, 9.2, 9.6], "bonds_at_the_saddle": "Al–C 2.27 Å", "log10_prefactor": 12.1}, {"step": "Al(CH3)2Cl* → Al(CH3)2Cl(g)", "rev-vdW-DF2": [1.55, 1.55, 1.4, 4.2, 6.0], "r²SCAN+rVV10": [1.72, 1.72, -0.3, 2.7, 4.8], "optB88-vdW": [1.54, 1.54, 1.6, 4.3, 6.1], "RPBE": [0.54, 0.54, 12.2, 13.1, 13.1], "log10_prefactor": 17.8}], "H2*": [{"step": "H2* → H2(g)", "values": "as above"}, {"step": "H2* → 2 H*", "rev-vdW-DF2": [-1.43, 0.07, 10.5, 10.5, 10.6], "r²SCAN+rVV10": [-1.67, 0.01, 11.1, 11.1, 11.1], "optB88-vdW": [-1.3, 0.08, 10.3, 10.4, 10.5], "RPBE": [-1.2, 0.15, 9.6, 9.8, 10.0], "bonds_at_the_saddle": "H–H 0.76 Å", "log10_prefactor": 11.1}], "(Cp)*": [{"step": "(Cp)* → cyclo[CCHCHCHCH]* + H*", "rev-vdW-DF2": [0.2, 0.78, 6.6, 7.9, 8.8], "r²SCAN+rVV10": [0.3, 0.87, 5.7, 7.1, 8.1], "optB88-vdW": [0.15, 0.74, 7.0, 8.2, 9.1], "RPBE": [0.2, 0.66, 7.9, 8.9, 9.7], "bonds_at_the_saddle": "C–H 1.69 Å", "log10_prefactor": 14.7}], "CO*": [{"step": "CO* → CO(g)", "values": "as above"}, {"step": "CO* → C* + O*", "rev-vdW-DF2": [0.25, 1.95, -8.1, -4.6, -2.2], "r²SCAN+rVV10": [0.12, 2.02, -9.0, -5.3, -2.8], "optB88-vdW": [0.19, 1.94, -8.1, -4.6, -2.2], "RPBE": [0.82, 2.34, -12.3, -8.1, -5.1], "bonds_at_the_saddle": "C–O 1.75 Å", "log10_prefactor": 12.5}], "CH3*": [{"step": "CH3* → CH2* + H*", "rev-vdW-DF2": [-0.11, 0.39, 9.9, 10.5, 10.9], "r²SCAN+rVV10": [-0.19, 0.43, 9.5, 10.2, 10.6], "optB88-vdW": [-0.01, 0.43, 9.4, 10.1, 10.6], "RPBE": [-0.02, 0.44, 9.4, 10.1, 10.5], "bonds_at_the_saddle": "C–H 1.72 Å", "log10_prefactor": 13.9}, {"step": "CH3* → CH3(g)", "values": "as above"}]}, "the_precursor_alone": {"about": "One dose and purge of the precursor on the clean face at 400 °C, in rev-vdW-DF2's simulation.", "gases_given_off_less_taken_up_per_nm2": {"CO(g)": 8.9, "H2(g)": 6.6, "CoCp(CO)2(g)": -4.4}, "left_on_each_nm2": {"CCHCHCC*": 4.4, "Co*": 0.3}, "one_of_its_routes": "CoCp(CO)2(g) → Co(s) + CCHCHCC* + 2 CO(g) + 3/2 H2(g)", "steps": [{"step": "CoCp(CO)2(g) → CoCp(CO)2*", "values": "as above"}, {"step": "CoCp(CO)2* → CoCp(CO)* + CO*", "values": "as above"}, {"step": "CoCp(CO)* → Co(Cp)* + CO*", "values": "as above"}, {"step": "Co(Cp)* → Co(cyclo[CCHCHCHCH])* + H*", "values": "as above"}, {"step": "Co(cyclo[CCHCHCHCH])* → Co* + cyclo[CCHCHCHCH]*", "values": "as above"}, {"step": "cyclo[CCHCHCHCH]* → cyclo[CCCHCHCH]* + H*", "values": "as above"}, {"step": "cyclo[CCCHCHCH]* → CCHCHCHC*", "values": "as above"}, {"step": "CCHCHCHC* → CCHCHCC* + H*", "values": "as above"}, {"step": "CO* → CO(g)", "times": "2", "values": "as above"}, {"step": "2 H* → H2*, with no saddle by assumption", "times": "3/2", "values": "as above"}, {"step": "H2* → H2(g)", "times": "3/2", "values": "as above"}, {"step": "Co* → Co(s)", "values": "as above"}]}, "by_thermodynamics": {"about": "Each reactant's most favourable overall reaction by itself or with the film, whatever its rate, among the calculated solids and this network's gases, by rev-vdW-DF2's free energy at 300 °C.", "CoCp(CO)2": {"reaction": "4/3 CoAl(s) + CoCp(CO)2(g) → 2/3 Al2O3(s) + 7/3 Co(s) + 23/4 C(s) + 5/4 CH4(g)", "electronic energy, and free energy at 200, 300 and 400 °C with each gas at 1 bar, in eV": {"rev-vdW-DF2": [-8.32, -7.83, -7.73, -7.62], "r²SCAN+rVV10": [-9.39, -8.9, -8.8, -8.69], "optB88-vdW": [-8.74, -8.26, -8.15, -8.04], "RPBE": [-6.09, -5.61, -5.51, -5.4]}, "agreement": "The functionals agree on the sign at 300 °C, where they differ by up to 3.29 eV, or 44% of its mean size."}, "Al(CH3)2Cl": {"reaction": "Al(CH3)2Cl(g) → 1/6 Al4C3(s) + 1/3 AlCl3(s) + 3/2 CH4(g)", "electronic energy, and free energy at 200, 300 and 400 °C with each gas at 1 bar, in eV": {"rev-vdW-DF2": [-1.28, -1.09, -1.06], "r²SCAN+rVV10": [-1.42, -1.27, -1.24, -1.2], "optB88-vdW": [-1.3, -1.15, -1.08], "RPBE": [-0.7, -0.54, -0.51, -0.48]}}, "H2": "none"}, "decomposition_in_the_gas": {"method": "Single points in Gaussian bases in our DFT code, on PBE0-D3(BJ) structures, for the single steps that a search with the learned potential OrbMol-v2 found likeliest. Saddles have transition-state theory's rates, and bonds that break without one a ceiling, from rejoining at every collision. The rates are for 10 Pa of the vapour in 100 Pa of N2, and are forward ones alone, so less is lost where the products rejoin. Surfaces, chains and routes of several steps aren't counted, and can be far faster. Against 5 measured rates of silanes' and aluminium alkyls' eliminations at high pressure, the rates were off by a mean factor of 18.1 in ωB97M-V, 19.8 in PBE0-D3(BJ) and 86.0 in r²SCAN-D4. As free-energy barriers, in ωB97M-V, 8 differences between them of over 0.2 eV (0.68 on average) were 29% off, and 100% had the right sign. So ωB97M-V missed our pass mark (tenfold, with differences under 50% off and 85% right in sign). No transition metal's rate was checked, nor the slowing at low pressure. These rates aren't in the simulation.", "CoCp(CO)2": {"fastest_at_400_°C": "CoCp(CO)2 → CoCp(CO) + CO", "doubts": ["Some of these results are doubtful; see the notes after them."], "log10 of a ceiling on the calculated channels' forward rate per second at 200, 300 and 400 °C": {"ωB97M-V": [4.1, 5.4, 6.0], "PBE0-D3(BJ)": [2.8, 4.5, 5.5], "r²SCAN-D4": [-2.6, 1.0, 3.4], "ωB97M(2)": [-14.5, -8.8, -4.8], "CCSD(T)": [-1.1, 2.2, 4.2]}, "notes_on_the_results": {"doubts": ["The fastest channel, CoCp(CO)2 → CoCp(CO) + CO, needs a change of spin, so its real rate may be lower by many powers of ten.", "ωB97M-V's energy of CoCp(CO)2 → CoCp(CO) + CO is 66 kJ/mol below CCSD(T)'s 187 (both electronic), so the main value is unsure.", "The energy of CoCp(CO)2 → CoCp(CO) + CO by ωB97M(2) lies 108 kJ/mol outside the other functionals' 121 to 201 (all electronic). Either side may be wrong."]}}, "Al(CH3)2Cl": {"fastest_at_400_°C": "Al(CH3)2Cl → Al(CH3)Cl + CH3", "doubts": ["Some of these results are doubtful; see the notes after them."], "log10 of a ceiling on the calculated channels' forward rate per second at 200, 300 and 400 °C": {"ωB97M-V": [-21.8, -14.8, -9.9], "PBE0-D3(BJ)": [-19.4, -12.7, -8.2], "r²SCAN-D4": [-18.0, -11.5, -7.2], "ωB97M(2)": [-21.3, -14.4, -9.6], "CCSD(T)": [-20.6, -13.8, -9.1]}, "notes_on_the_results": {"doubts": ["The splitting of Al2(CH3)4Cl2 isn't counted as decomposition. In ωB97M-V, 0.942% of the formula units in 10 Pa are single Al(CH3)2Cl at 100 °C, and 100% at 400 °C. The total lacks their reactions with each other, and the oligomers' own channels."]}}, "H2": {"fastest_at_400_°C": "H2 → 2 H", "log10 of a ceiling on the calculated channels' forward rate per second at 200, 300 and 400 °C": {"ωB97M-V": [-39.8, -31.6, -25.8], "PBE0-D3(BJ)": [-38.0, -30.1, -24.5], "r²SCAN-D4": [-39.4, -31.3, -25.6], "ωB97M(2)": [-39.8, -31.6, -25.8], "CCSD(T)": [-40.2, -31.9, -26.1]}}}}, "simulated_growth": {"about": "Simulated every 25 °C. Growth is the metal's atoms a nm² in the last cycle, and counts from 0.15. It's unlimited, as in chemical vapour deposition, if it's over 30 or if a dose of the precursor by itself still deposits over a quarter as much after 200 to 1,900 s of it, on the shared steps, which lack any traps or routes that this cycle's add. That deposit may then still be changing, by tenfold or more. What one reactant deposits otherwise is named at about that share, and etching is a net loss of the metal. Such rates assume an endless supply of gas. Self-limited growth needn't be saturated, since the cycle may clear the residues that stop a reactant by itself. A window is where growth is self-limited, the metal's share of the deposit is within 9 at.% of the film's, the precursor doesn't go on depositing with its residues, and no foreign solid is named. One is named only if it's favoured at the end of every dose (in unlimited growth, of the precursor's), among the elements and the incomplete set of compounds, nearly all binary, that were calculated. The face also has to hold over one atom a nm² of each of its foreign elements, even if only in whole ligands, so a solid may be favoured within a window too. Of several, the one that gains most for each of its atoms is named, though another may be more stable. Where the cycles swing, and no solid passes that test in all of them, one that passes it in over half of them is named. Wherever growth passed those tests as self-limited, up to five cycles were also run with the precursor's dose 100 times as long, and likewise with that of any co-reactant with Al or Zn. The precursor's part of a deposit is its metal, and that co-reactant's is all the rest. Unless that part was then under 4.5 atoms a nm², or under 7.5 times the usual growth, whole runs followed with the dose 10 and 100 times as long, and one that swings gives its mean. A rise from one length to the next is steep if each usual dose's length adds over 0.15 atoms a nm², and over a quarter of the usual growth. Growth doesn't count as self-limited where that part passes 45 atoms a nm² (80 for the precursor on a metal, with a co-reactant of Si or B, or with one of Al or Zn where the precursor alone deposits under 0.15) with or after a steep rise, even if it then levels off. Where the hundredfold dose gave under 45, but over 13.5 and over 22.5 times the usual growth, a dose 1,000 times as long was run too, which counts only if its own rise is steep. All those runs start from the clean face, which a longer dose can poison sooner, so a rise can be missed. The amounts are given up to 400 °C, and not for the further runs. All four functionals put every checked deposition from a halide, a carbonyl or RuO4 too far uphill, by about half of its enthalpy's mean size, so a lack of growth, or etching, may be false even where they agree.", "doubt": "The precursor's carbon has no sink in the model's main runs, so any that stays shuts the face, and limits the growth by assumption. A lack of deposition by the precursor alone, or a window's upper end, is therefore no sign that it's stable. In the other limit, if its carbon can also become graphite with no barrier, which may be too easy, the precursor alone first goes on depositing at 350 °C in rev-vdW-DF2. Only bare C atoms and chains become graphite, so any other fragments can jam the face, and delay that by over 100 K. At 325 °C in r²SCAN+rVV10, where no growth is given, Co starts to deposit within 200 more cycles, though perhaps not as the pure film. A functional was run so long at one temperature at most, so growth may start late at others too. At 375 °C in rev-vdW-DF2; 350 °C in r²SCAN+rVV10; 400 °C in optB88-vdW the cycles don't settle, but swing, and their mean is given. Such swings need the model's uniform layer, and may not be real.", "rev-vdW-DF2": {"outcomes": {"50 to 125 °C": "no growth of CoAl, with solid Al2O3 favoured", "200 °C": "no growth of CoAl, with solid C favoured", "225 to 250 °C": "no growth of CoAl", "275 to 300 °C": "no growth of CoAl, with solid C favoured", "325 to 450 °C": "self-limited growth, with solid C favoured", "475 to 650 °C": "self-limited growth"}, "°C": [100, 150, 200, 250, 300, 350, 400], "Co in a cycle": [0.014, 0, 0.0075, 0, 0, 0.93, 1.6], "Al in a cycle": [0.014, 0, 0.0075, 0, 0, 0.95, 1.9], "Co from the precursor alone, with no sink for its carbon": [0, 0, 0, 0, 0, 0, 0], "Co from the precursor alone, if its residues can form solids, and its carbon graphite, with no barrier": [0, 0, 0, 0, 0, 0.34, 4.4], "still_changing_in_the_last_cycle": "50, 100 to 125 and 300 to 325 °C", "where_the_layer_swings_from_cycle_to_cycle_so_that_the_last_ones'_mean_is_given": "375 °C", "C left in broken ligands by its first dose": [12, 12, 15, 22, 22, 22, 22], "at_300_°C_where_the_cycles_give_no_growth": {"left_on_each_nm2": {"Al*": 12, "Al(CH3)*": 4.4, "CCHCHCHC*": 3.9, "AlCl*": 3.1}}}, "r²SCAN+rVV10": {"outcomes": {"50 to 175 °C": "no growth of CoAl, with solid Al2O3 favoured", "200 to 300 °C": "no growth of CoAl", "325 °C": "no growth of CoAl, with solid Al4C3 favoured", "350 to 375 °C": "self-limited growth", "400 °C": "self-limited growth, with solid C favoured", "425 to 650 °C": "self-limited growth"}, "°C": [100, 150, 200, 250, 300, 350, 400], "Co in a cycle": [0, 0, 0, 0.0065, 0, 1.6, 3.3], "Co from the precursor alone, with no sink for its carbon": [0, 0, 0, 0, 0, 0, 0], "Co from the precursor alone, if its residues can form solids, and its carbon graphite, with no barrier": [0, 0, 0, 0, 0, 4.4, 4.5], "still_changing_in_the_last_cycle": "100, 200 to 225 and 300 °C", "where_the_layer_swings_from_cycle_to_cycle_so_that_the_last_ones'_mean_is_given": "350 °C", "C left in broken ligands by its first dose": [12, 11, 12, 15, 22, 22, 22], "at_325_°C_where_the_cycles_give_no_growth": {"left_on_each_nm2": {"Al*": 13, "AlCl*": 7.7, "CCHCHCC*": 3.0, "CCHCHCHC*": 1.4}, "Co in a cycle, as the mean of the last 20 of 200 more": 1.1, "most_limiting_step": "None was confirmed. Making CHC* + C2* → CCHCC* ten times faster both ways raises the growth a few cycles later from 0.00062 to 1.3, the most of 57 tried that pile up no residue, but that gain fades. Over the last 20 of 200 more cycles the mean growth is 1.1 with that haste, and 1.1 without. No other step was followed so long."}}, "optB88-vdW": {"outcomes": {"50 to 100 °C": "no growth of CoAl, with solid Al2O3 favoured", "125 °C": "no growth of CoAl, with solid C favoured", "150 °C": "no growth of CoAl", "175 °C": "no growth of CoAl, with solid C favoured", "200 °C": "no growth of CoAl", "225 to 350 °C": "no growth of CoAl, with solid C favoured", "375 to 475 °C": "self-limited growth, with solid C favoured", "500 to 650 °C": "self-limited growth"}, "°C": [100, 150, 200, 250, 300, 350, 400], "Co in a cycle": [0.016, 0, 0, 0, 0, 0.12, 0.81], "Al in a cycle": [0.016, 0, 0, 0, 0, 0.12, 0.88], "Co from the precursor alone, with no sink for its carbon": [0.0071, 0, 0, 0, 0, 0, 0], "Co from the precursor alone, if its residues can form solids, and its carbon graphite, with no barrier": [0.0071, 0, 0, 0, 0, 0, 4.1], "still_changing_in_the_last_cycle": "50, 100 to 200 and 325 °C", "where_the_layer_swings_from_cycle_to_cycle_so_that_the_last_ones'_mean_is_given": "400 to 425 °C", "C left in broken ligands by its first dose": [7.4, 7.3, 19, 22, 22, 22, 22], "at_350_°C_where_the_cycles_give_no_growth": {"left_on_each_nm2": {"Al*": 11, "AlCl*": 6.4, "CCHCHCHC*": 2.9, "CCHCHCC*": 1.1}, "most_limiting_step": "CCHCHCC* → CHCC* + CHC*, in the dose and purge of H2. Its barrier on the bare face is 1.71 eV. Made ten times faster both ways, it raises the growth a few cycles later from 0.12 to 0.53, the most of 32 tried that pile up no residue. Over the last 20 of 200 more cycles the mean growth is 0.52 with that haste, and 0.12 without."}}, "RPBE": {"outcomes": {"50 °C": "no growth of CoAl, with solid C favoured", "75 to 100 °C": "no growth of CoAl, with solid Al2O3 favoured", "125 to 375 °C": "no growth of CoAl, with solid C favoured", "400 to 475 °C": "self-limited growth, with solid C favoured", "500 °C": "self-limited growth, off the film's composition, with solid C favoured", "525 to 650 °C": "self-limited growth, off the film's composition"}, "°C": [100, 150, 200, 250, 300, 350, 400], "Co in a cycle": [0, 0.0051, 0, 0, 0, 0, 0.27], "Al in a cycle": [0, 0, 0, 0, 0.0084, 0.0077, 0.27], "Co from the precursor alone, with no sink for its carbon": [0, 0.015, 0, 0, 0, 0, 0], "Co from the precursor alone, if its residues can form solids, and its carbon graphite, with no barrier": [0, 0.015, 0, 0, 0, 0.048, 0.54], "still_changing_in_the_last_cycle": "175 and 300 °C", "C left in broken ligands by its first dose": [0, 0.24, 8.0, 14, 14, 14, 14], "at_375_°C_where_the_cycles_give_no_growth": {"left_on_each_nm2": {"Al*": 11, "CCHCHCHC*": 3.8, "Al(CH3)*": 3.1, "AlCl*": 1.1}, "most_limiting_step": "CCHCHCC* → CHCC* + CHC*, in the dose and purge of H2. Its barrier on the bare face is 1.89 eV. Made ten times faster both ways, it raises the growth a few cycles later from 0.023 to 0.16, the most of 39 tried that pile up no residue. Over the last 20 of 200 more cycles the mean growth is 0.31 with that haste, and 0.023 without."}}, "rev-vdW-DF2, if every adsorbate crowds every other": {"50 °C": "no growth of CoAl, with solid Al2O3 favoured", "75 to 225 °C": "no growth of CoAl", "250 to 375 °C": "no growth of CoAl, with solid C favoured", "400 to 450 °C": "self-limited growth, off the film's composition, with solid C favoured", "475 to 650 °C": "self-limited growth, off the film's composition"}, "rev-vdW-DF2, if a metal atom can join or leave the film with one halogen, as at a kink": {"50 to 125 °C": "no growth of CoAl, with solid Al2O3 favoured", "150 to 175 °C": "no growth of CoAl", "200 °C": "no growth of CoAl, with solid C favoured", "225 to 250 °C": "no growth of CoAl", "275 to 300 °C": "no growth of CoAl, with solid C favoured", "325 to 450 °C": "self-limited growth, with solid C favoured", "475 to 650 °C": "self-limited growth"}}, "one_simulated_cycle": {"about": "The mean of the last 46 of the 100 cycles, which swing, of rev-vdW-DF2's simulation at 375 °C, on each nm². Only the largest amounts are given.", "doses": [{"dose": "CoCp(CO)2", "gases_given_off_less_taken_up": {"CO(g)": 3.0, "H2(g)": 2.1, "CoCp(CO)2(g)": -1.5}, "left_after_its_purge": {"Al*": 12, "AlCl*": 4.2, "CCHCHCC*": 1.9, "CCC*": 1.4, "CCHCC*": 1.4}, "change_in_solids": {"CoAl(s)": 1.6, "Co2Al5(s)": -0.08}}, {"dose": "Al(CH3)2Cl", "gases_given_off_less_taken_up": {"Al(CH3)2Cl(g)": -3.1, "CH3(g)": 1.5, "Al(CH3)Cl2(g)": 1.1, "H2(g)": 0.46, "AlCl3(g)": 0.24, "AlCl(g)": 0.11, "C2H2(g)": 0.097}, "left_after_its_purge": {"Al*": 10, "AlCl*": 4.2, "Al(CH3)*": 3.0, "CCHCHCC*": 1.9, "CCC*": 1.5, "CCHCC*": 1.4}, "change_in_solids": {"CoAl(s)": 0.066, "Co2Al5(s)": -0.028}}, {"dose": "H2", "gases_given_off_less_taken_up": {"H2(g)": -7.0, "CH4(g)": 2.5, "C2H4(g)": 2.1, "CH3CHCH2(g)": 1.2, "CH3CCH(g)": 0.037}, "left_after_its_purge": {"Al*": 13, "AlCl*": 4.2, "CCHCC*": 1.4, "CCC*": 1.1, "C*": 1.0, "CCHCHCC*": 0.42}, "change_in_solids": {"CoAl(s)": -0.28, "Co2Al5(s)": 0.12}}]}, "simulated_window_up_to_400_°C": {"rev-vdW-DF2": "none", "r²SCAN+rVV10": "350 to 375 °C", "optB88-vdW": "none", "RPBE": "none", "agreement": "The functionals disagree on whether there is one.", "rev-vdW-DF2, if every adsorbate crowds every other": "none", "rev-vdW-DF2, if a metal atom can join or leave the film with one halogen, as at a kink": "none", "what the precursor's own deposition leaves of each window if its carbon can also become graphite with no barrier": {"r²SCAN+rVV10": "none"}, "self-limited growth, without the window's other conditions": {"rev-vdW-DF2": "325 to 400 °C", "r²SCAN+rVV10": "350 to 400 °C", "optB88-vdW": "375 to 400 °C", "RPBE": "400 °C"}}}